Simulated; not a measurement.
{"formula": "La2Si2O7", "space_group": "C2/m", "property": "phonon spectrum", "method": {"name": "harmonic phonons by finite displacements in r²SCAN", "program": "Our DFT code for the forces and phonopy 4.13 for the interpolation, with our own scripts for the force constants and sums", "known_error": "In our tests of r²SCAN, 11 of 136 crystals with a measured structure had an imaginary mode, and in 7 crystals whose lowest mode was at 20i to 73i cm⁻¹, VASP's lay within 9 cm⁻¹ of it."}, "notes": ["The force constants are from frozen waves at 9 distinct wavevectors, on a superlattice that is at least 14 Å across.", "The LO–TO splitting is from Born charges and ε∞ found by perturbation theory in our DFT code with r²SCAN.", "The optical frequencies at Γ are without the shift of the longitudinal modes.", "The zone's boundary is listed only where a wave doubles the cell.", "A negative frequency is an imaginary one.", "Wavevectors q are in the reciprocal axes of the conventional cell. After ≡ comes the shortest equivalent one.", "The remaining notes are on the crystal's structure and ground state.", "The gap in r²SCAN is typically 20 to 30% too narrow, by our tests."], "caution": "Some of these results are doubtful; see the notes after them.", "structure": {"cell": {"a": 7.269, "b": 9.497, "c": 4.771, "beta": 100.81}, "sites": [["La", "4g", 0, 0.3029, 0], ["Si", "4i", 0.2116, 0, 0.4194], ["O", "2c", 0, 0, 0.5], ["O", "4i", 0.3647, 0, 0.7146], ["O", "8j", 0.2344, 0.1415, 0.2347]], "relaxed_in": "r²SCAN", "starting_structure": "a calculated one from the Alexandria database"}, "values": {"has_imaginary_modes": true, "most_imaginary_frequency_cm-1": -17, "most_imaginary_at": "q = (0, 0, 1/2)", "highest_frequency_cm-1": 1079, "optical_frequencies_at_gamma_cm-1": [45, 123, 131, 138, 164, 171, 188, 192, 211, 220, 248, 267, 328, 355, 362, 364, 454, 460, 472, 479, 494, 522, 634, 829, 872, 887, 888, 889, 925, 1022], "highest_longitudinal_frequency_at_gamma_cm-1": 1079, "frequencies_at_zone_boundary_cm-1": {"q = (0, 0, 1/2)": [-17, 89, 92, 99, 121, 151, 159, 161, 181, 197, 201, 237, 240, 273, 302, 307, 328, 357, 392, 409, 463, 466, 493, 502, 515, 637, 841, 876, 880, 888, 913, 1004, 1042], "q = (1, 0, 1/2) ≡ (0, 1, 1/2)": [14, 47, 71, 93, 108, 122, 144, 148, 166, 204, 210, 217, 235, 255, 276, 295, 351, 355, 366, 398, 457, 490, 497, 511, 527, 642, 830, 880, 896, 909, 926, 939, 1025], "q = (1/2, 1/2, 0)": [44, 46, 85, 92, 129, 146, 149, 161, 167, 171, 211, 213, 236, 267, 284, 310, 357, 379, 406, 413, 452, 463, 502, 526, 542, 627, 835, 880, 892, 900, 932, 936, 1056], "q = (1, 0, 0) ≡ (0, 1, 0)": [45, 78, 84, 98, 122, 139, 154, 163, 196, 199, 205, 216, 234, 276, 320, 325, 347, 371, 402, 423, 449, 456, 471, 472, 537, 649, 827, 868, 893, 905, 936, 980, 1028], "q = (1/2, 1/2, 1/2)": [52, 72, 91, 110, 120, 123, 154, 154, 168, 182, 197, 228, 230, 272, 273, 320, 355, 358, 385, 395, 454, 495, 498, 512, 525, 623, 831, 876, 889, 911, 912, 968, 1031]}, "dispersion_cm-1": {"(ζ, 0, 0)": {"ζ = 0": [0, 0, 0, 45, 123, 131, 142, 164, 175, 188, 192, 220, 248, 267, 271, 327, 355, 362, 365, 460, 462, 479, 494, 522, 570, 634, 839, 872, 887, 888, 925, 925, 1074], "ζ = 1/12*": [-7, 15, 29, 48, 120, 131, 142, 164, 175, 187, 194, 218, 249, 267, 271, 327, 357, 362, 366, 459, 463, 476, 496, 522, 569, 634, 839, 872, 887, 889, 923, 927, 1074], "ζ = 1/2*": [40, 58, 73, 96, 130, 142, 149, 153, 171, 177, 206, 207, 247, 264, 277, 321, 373, 381, 387, 423, 450, 464, 495, 531, 538, 635, 838, 869, 883, 916, 930, 932, 1058], "ζ = 1": [45, 78, 84, 98, 122, 139, 154, 163, 196, 199, 205, 216, 234, 276, 320, 325, 347, 371, 402, 423, 449, 456, 471, 472, 537, 649, 827, 868, 893, 905, 936, 980, 1028]}, "(0, ζ, 0)": {"ζ = 0": [0, 0, 0, 45, 131, 132, 138, 164, 171, 190, 192, 211, 220, 267, 327, 343, 355, 362, 364, 454, 460, 472, 485, 494, 542, 634, 829, 887, 888, 889, 925, 996, 1022], "ζ = 1/2*": [31, 64, 74, 74, 130, 135, 149, 158, 175, 198, 199, 205, 227, 273, 321, 333, 349, 370, 370, 455, 455, 464, 468, 487, 539, 643, 830, 879, 891, 898, 928, 988, 1025], "ζ = 1": [45, 78, 84, 98, 122, 139, 154, 163, 196, 199, 205, 216, 234, 276, 320, 325, 347, 371, 402, 423, 449, 456, 471, 472, 537, 649, 827, 868, 893, 905, 936, 980, 1028]}, "(0, 0, ζ)": {"ζ = 0": [0, 0, 0, 45, 123, 131, 138, 164, 188, 192, 193, 220, 248, 267, 285, 327, 355, 362, 364, 460, 460, 475, 479, 494, 522, 634, 836, 872, 887, 888, 925, 1003, 1044], "ζ = 1/4*": [11, 61, 67, 96, 111, 132, 150, 171, 173, 193, 196, 225, 261, 269, 297, 317, 345, 356, 362, 452, 460, 465, 484, 498, 517, 636, 837, 874, 886, 889, 919, 1002, 1040], "ζ = 1/2": [-17, 89, 92, 99, 121, 151, 159, 161, 181, 197, 201, 237, 240, 273, 302, 307, 328, 357, 392, 409, 463, 466, 493, 502, 515, 637, 841, 876, 880, 888, 913, 1004, 1042]}}, "density_of_states": {"bin_width_cm-1": 100, "percent_of_modes": [10, 21, 14, 13, 12, 6, 3, 0, 10, 8, 3], "percent_imaginary": 0.1}, "mean_frequency_cm-1": null, "zero_point_energy_meV_per_atom": null, "vibrational_entropy_J_per_K_mol_atoms": null, "isochoric_heat_capacity_J_per_K_mol_atoms": null}, "ground_state": {"method": "r²SCAN", "program": "our DFT code", "energy_above_hull_meV_per_atom": 62, "magnetic_order": "none"}, "notes_on_the_results": {"notes": ["There are imaginary modes at 1 of the 9 wavevectors that were calculated. The lowest calculated mode is 17i cm⁻¹ at q = (0, 0, 1/2). It has 52% of its kinetic energy on La and 42% on O. O moves furthest. So the crystal would probably distort at 0 K, unless zero-point motion prevents it. Heat can make such a structure stable, which harmonic phonons can't show. The interpolation between the waves goes down to 32i cm⁻¹, which may be its own error.", "The sums over the modes don't count as values, since they need every mode to be real. With every imaginary mode, which is 0.1% of all, taken as a real one of the same size, the sums over the zone give a mean frequency of 417 cm⁻¹, a zero-point energy of 77.6 meV per atom, and at 298 K an entropy of 19.9 and a heat capacity of 17.7 J/(K·mol of atoms). The lowest gap in the spectrum runs from 576 to 620 cm⁻¹.", "The dispersion's lines are in the reciprocal axes of the conventional cell, and run from Γ up to the wave that doubles the primitive cell. A point with * is interpolated, which is least sure for the lowest branches, and can make a real mode imaginary. At ζ = 0 the longitudinal modes have their shift for that direction. Here the interpolation may well make the lowest modes too soft.", "The remaining notes are on the crystal's structure and ground state.", "The crystal lies 62 meV per atom above another structure of this formula, in space group P4_1."]}, "run_times": {"this_property": ["Our DFT code, r²SCAN single point, 23 runs (11 atoms, 128 k-points): 14 to 27 s each on 4 vCPUs (AMD EPYC), summing to 9.2 min.", "Our DFT code, r²SCAN single point, 104 runs: from 11 s (22 atoms, 64 k-points) to 45 s (44 atoms, 32 k-points) on 16 vCPUs (AMD EPYC), summing to 37 min.", "Our DFT code, r²SCAN DFPT permittivity and Born charges with their ground state (11 atoms, 75 k-points, further k-points of its own for the field's response): 11 s on 16 vCPUs (AMD EPYC).", "phonopy, phonon spectrum and thermal properties from given force constants (11 atoms): 3 s on 4 vCPUs (AMD EPYC).", "phonopy, phonon density of states from given force constants (11 atoms): 2 s on 4 vCPUs (AMD EPYC).", "phonopy, phonon dispersion from given force constants (11 atoms): 2 s on 4 vCPUs (AMD EPYC).", "Together these used 10 vCPU-hours."]}}